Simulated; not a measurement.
{"formula": "ICl", "space_group": "P2_1/c", "property": "relaxed structure and formation energy", "method": {"name": "r²SCAN+rVV10", "program": "dft", "known_error": "On crystals of molecules or chains in our tests, it missed measured formation enthalpies by 0.07 eV per atom and volumes by 3% on average. Its competing phases and elements may have used any of our builds. Put on one zero, their energies agreed within 0.13 meV per atom in nine of ten, but about one magnetic run in fifty ended in another state."}, "notes": ["The values with spin–orbit coupling rest on a further run, with no atom moved. All the others leave it out.", "The hull is built from a list of measured and predicted phases of these elements, in the same method. Most of those were relaxed by a learned potential and then loosely by DFT, which in a few left the potential's cell as it was.", "A label such as I1 counts that element's sites, in the structure's order.", "The formation energy is relative to solid I₂ and Cl₂ molecules.", "The gap of a halide in r²SCAN+rVV10 is typically 25 to 35% too narrow, by our tests."], "caution": "Some of these results are doubtful; see the notes after them.", "values": {"formation_energy_eV_per_atom": -0.251, "energy_above_hull_meV_per_atom": 0, "cohesive_energy_eV_per_atom": 1.63, "band_gap_eV": 1.91, "gap_is_direct": false, "least_direct_gap_eV": 2.01, "density_g_per_cm3": 4.04, "volume_Å3_per_atom": 33.34, "magnetic_order": "none", "formation_energy_with_spin_orbit_eV_per_atom": -0.257, "band_gap_with_spin_orbit_eV": 1.84, "least_direct_gap_with_spin_orbit_eV": 1.91, "dimensions_of_bonding": 1, "is_polar": false, "nearest_neighbours_Å": {"I–Cl": 2.4}, "neighbours": {"I1": "1 Cl at 2.58 Å and 1 I at 2.90 Å (Cl–I–I 179°)", "I2": "2 Cl at 2.40 and 2.75 Å and 1 I at 2.90 Å", "Cl1": "2 I at 2.58 and 2.75 Å (104° apart)", "Cl2": "1 I at 2.40 Å"}, "lowest_mixture_of_other_formulas": [{"formula": "I3Cl", "space_group": "Pmmn", "share_of_atoms": 0.5, "formation_energy_eV_per_atom": -0.137, "structure_is_by_analogy": true}, {"formula": "ICl3", "space_group": "P-1", "share_of_atoms": 0.5, "formation_energy_eV_per_atom": -0.355, "structure_is_from": "the Materials Project"}], "energy_above_that_mixture_meV_per_atom": -5}, "measured": ["Measured at an unlisted temperature: a = 12.357 Å, b = 4.380 Å, c = 11.900 Å and β = 117.45° (Wyckoff, Crystal Structures, volume 1, 1963; COD 9008992). The relaxed volume is 6.7% smaller. In the measured cell, the relaxed fractional coordinates put every atom within 0.21 Å of its measured place. One I atom's nearest Cl in the measured crystal lies at 2.44 Å, and in the relaxed one those two lie 2.58 Å apart. Either the calculation or the measurement may be at fault, since published coordinates are often much less sure than the cell.", "The measured melting point is 300 K (quoted by Seko et al., arXiv:1310.1546, 2013).", "Measured: density 3.85 g/cm³ (298 K).", "Measured: density 3.66 g/cm³ (β, 273 K).", "Measured: formation enthalpy -8.4 kcal/mol, or -0.182 eV/atom (298 K).", "Measured: formation enthalpy -8.44 kcal/mol, or -0.183 eV/atom (α, 298 K).", "Measured: formation enthalpy -8.44 kcal/mol (α, 298 K).", "Measured: volume 35.72 Å³/atom (diffraction)."], "structure": {"cell": {"a": 11.873, "b": 4.282, "c": 11.72, "beta": 116.43}, "sites": [["I", "4e", 0.1859, 0.1255, 0.1104], ["I", "4e", 0.2933, 0.6259, 0.8667], ["Cl", "4e", 0.091, 0.1452, 0.3835], ["Cl", "4e", 0.4679, 0.6461, 0.3455]], "relaxed_in": "r²SCAN+rVV10", "before_relaxation": {"source": "a measured one from the Crystallography Open Database", "space_group": "P2_1/c", "cell": {"a": 12.357, "b": 4.38, "c": 11.9, "beta": 117.45}, "sites": [["I", "4e", 0.179, 0.134, 0.091], ["I", "4e", 0.297, 0.632, 0.861], ["Cl", "4e", 0.084, 0.152, 0.378], ["Cl", "4e", 0.462, 0.642, 0.342]]}}, "notes_on_the_results": {"notes": ["DFT reaches this structure both by itself and after a learned potential has taken the relaxation's first steps. No distortion of lower symmetry was looked for, except any that an order of spins or orbitals brings, so the crystal may be unstable against one.", "Its volume ends 7% smaller than in the measured structure from which it began. The calculation leaves out thermal and zero-point expansion.", "The strongest bonds, judged by their lengths, form chains, and the shortest contact between those is Cl–Cl at 3.42 Å.", "Only estimates put some other structures of this formula higher, so one may still be lower. They rest partly on a stored DFT result in the DFT code's r²SCAN+D3, shifted by a fit to the scale of the DFT code's r²SCAN+rVV10, and partly on a structure that a learned potential relaxed, and DFT didn't.", "No moments survive from a start with parallel spins.", "The band gap is indirect, from a point near k = (0.11, 0, 0.26) to a point near k = (0.4, 0, −0.54). At their nearest, the two edges' k-points lie 0.25 Å⁻¹ apart. The least direct gap lies at a point near k = (0.26, 0, −0.5). Here k is in the reciprocal axes of the conventional cell."]}, "run_times": {"relaxation_and_ground_state": ["r²SCAN+rVV10 single point, 2 runs (16 atoms, spin-polarised): 9 s (18 k-points) and 10 s (24 k-points) on 16 vCPUs (AMD EPYC).", "r²SCAN+rVV10 single point (16 atoms, 15 k-points): 6 s on 4 vCPUs (AMD EPYC).", "r²SCAN+rVV10 relaxation, 4 runs (16 atoms): from 8 s (84 k-points, 2 steps) to 15 s (18 k-points, 12 steps) on 16 vCPUs, summing to 48 s.", "r²SCAN+rVV10 single point with band energies, 3 runs (16 atoms, 24 k-points): from 7 s (bands at 30 k-points) to 11 s (bands at 54 k-points) on 16 vCPUs (AMD EPYC), summing to 28 s.", "r²SCAN+rVV10+SOC single point with band energies (16 atoms, 15 k-points, bands at 15 k-points): 19 s on 16 vCPUs (Intel Xeon).", "Together these used 31 vCPU-minutes."]}}